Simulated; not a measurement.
{"formula": "Sc4CoIr2", "space_group": "R-3m", "property": "phonon-limited electrical resistivity", "method": {"name": "An attempt at harmonic phonons and their coupling to the electrons by linear response in r²SCAN, without spin–orbit coupling, and then at the Boltzmann equation, whose result our own script scales to the converged plasma energy", "program": "dft", "known_error": "In our tests it gave 0.35 to 1.6 times the measured resistivities of 37 compounds, and typically 0.85 times."}, "notes": ["Spin–orbit coupling is left out, which may matter with Ir.", "The remaining notes are on the crystal's structure and ground state.", "r²SCAN puts the magnetic metals Cr, Fe and Co too low in energy beside many of their compounds, so one that has been made can seem unstable, most of all where that element is among its competing phases.", "r²SCAN can give a metal moments that are too large, or that the real one lacks, and can choose the wrong order."], "caution": "Some of these results are doubtful; see the notes after them.", "structure": {"cell": {"a": 4.502, "c": 21.918}, "sites": [["Sc", "6c", 0, 0, 0.126], ["Sc", "6c", 0, 0, 0.3768], ["Co", "3a", 0, 0, 0], ["Ir", "6c", 0, 0, 0.252]], "relaxed_in": "r²SCAN", "starting_structure": "a calculated one from the Alexandria database"}, "values": {"resistivity_300K_microohm_cm": null}, "ground_state": {"method": "r²SCAN", "program": "dft", "energy_above_hull_meV_per_atom": 50, "magnetic_order": "antiferromagnetic"}, "notes_on_the_results": {"notes": ["No value is given. The ground state has moments, which a run in PBEsol didn't keep, and this calculation is of the crystal without them.", "The run's numbers follow all the same. They may be far off.", "The DFT code relaxed the crystal again in r²SCAN, where its volume is 1.0% smaller. Linear response gave its harmonic phonons and their coupling to the electrons, on a mesh that stands for a supercell 13 Å wide. The electrons' smearing of 0.4 eV, with which the phonons were calculated, can hide a weak charge-density wave. For the sums over the Fermi surface, the phonons and their coupling were interpolated onto a much denser mesh.", "By the Boltzmann equation, phonons give a perfect crystal 23.4 μΩ cm at 300 K, as the inverse of its mean conductivity. It is 24.3 in the plane of a and b, and 21.7 along c.", "Carriers, in r²SCAN: a plasma energy of 3.67 eV, 0.58 states per eV per atom at the Fermi level, and a root mean square speed of 0.40 × 10⁶ m/s. The plasma energy is a root mean square over directions. It is 3.58 in the plane of a and b, and 3.85 along c.", "Scattering: λ = 0.28, and λ_tr = 0.28 with each collision counted by how much it turns the current. Half of λ_tr comes from phonons under 17.4 meV. The lifetime, by Drude's formula, is 15.5 fs.", "In μΩ cm, the resistivity is 1207 λ_tr over the square of the plasma energy in eV, times 0.95 for how fully 300 K excites the phonons, and times 1.00 for the rest: the current favours the states that scatter least, and the bands change within kT of the Fermi level. With only the temperature and the phonons' excitation changed, as in Ziman's formula, it rises by 0.368% per K at 300 K, and falls to 3.50 μΩ cm at 77 K, where that formula errs high. Half of the resistivity at 77 K comes from phonons under 11.9 meV.", "The mean free path, weighted by the current, is 7.29 nm. A square wire 8 nm wide along c, the best of three directions at right angles, would have 41.9 μΩ cm, if its walls scatter every electron diffusely. Wires in other directions may differ: in our two tests on cubic metals, they gave up to 7% more in NiAl, and about twice as much in ReO₃.", "By Drude's formula, the resistivity is scaled from the plasma energy on the Fermi surface's mesh to the converged one. The mean free path isn't scaled, and its change with the mesh isn't given. With an eighth of the points on the mesh for the Fermi surface, the resistivity comes out 2% higher, and changes by up to 2% along single directions, and the wire's differs by 1%. The full mesh's density of states is within 3% of the converged one. The phonons' own mesh wasn't refined. At q = (0, 0, 1.5) and q = (0.5, 0, 0.5) in the reciprocal axes of the cell that is given, where a distortion would double the primitive cell, the phonons are merely interpolated, so an instability there could be missed.", "The remaining notes are on the crystal's structure and ground state.", "In its magnetic order, a distortion strains the crystal by up to 0.5%, which is averaged out in the structure that is given.", "Spin–orbit coupling takes the ground state's density of states at the Fermi level from 0.56 to 0.67 per eV per atom."]}, "run_times": {"this_property": ["r²SCAN single point, 2 runs (7 atoms): 8 s (108 k-points) and 8 s (864 k-points) on 4 vCPUs.", "r²SCAN relaxation (7 atoms, 320 k-points, 6 steps): 9 s on 4 vCPUs (AMD EPYC).", "r²SCAN DFPT electron–phonon coupling with its ground state, Boltzmann resistivity and Eliashberg equations (7 atoms, 432 k-points, 16-point q-mesh, 8,192-point fine k- and q-mesh): 7.2 min on 60 vCPUs (Intel Xeon).", "Together these used 7.2 vCPU-hours."]}}